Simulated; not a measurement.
{"formula": "MgMn3Fe3P4", "space_group": "P-6m2", "property": "electric field gradients and quadrupole couplings", "method": {"name": "r²SCAN", "program": "dft", "known_error": "In our tests on 74 crystals, none a known magnet or with a U, 83 quadrupole couplings lay typically 10% from the measured ones, but small ones can be far off, and in four salts with nearly degenerate d orbitals Fe's Mössbauer splittings were mostly 1.6 to 3 times too large."}, "notes": ["The gradients are for atoms at rest. Vzz is the tensor's principal value of largest size. A coupling is the size of eQVzz/h, for the isotope's tabulated quadrupole moment Q (Stone, IAEA, INDC(NDS)-0833, 2021). A site's number counts its element's sites in the structure's order.", "The gradients are those of the magnetic state, whose order, uneven filling of the orbitals or slight distortion can give a site a gradient or an asymmetry that the structure's symmetry forbids. Where it makes a site's atoms differ, the largest is given. An NQR line leaves out the hyperfine field of that order, which would split it.", "The remaining notes are on the crystal's structure and ground state.", "r²SCAN puts the magnetic metals Cr, Fe and Co too low in energy beside many of their compounds, so one that has been made can seem unstable, most of all where that element is among its competing phases.", "r²SCAN can give a metal moments that are too large, or that the real one lacks, and can choose the wrong order."], "caution": "Some of these results are doubtful; see the notes after them.", "structure": {"cell": {"a": 6.875, "c": 3.283}, "sites": [["Mg", "1a", 0, 0, 0], ["Mn", "3j", 0.5358, 0.4642, 0], ["Fe", "3k", 0.2005, 0.7995, 0.5], ["P", "1c", "1/3", "2/3", 0], ["P", "3k", 0.8242, 0.1758, 0.5]], "relaxed_in": "r²SCAN", "starting_structure": "a calculated one from the Open Quantum Materials Database"}, "values": {"sites": {"Mg": {"Vzz_1e21_V_per_m2": 0.01}, "Mn": {"Vzz_1e21_V_per_m2": -4.53, "asymmetry": 0.07, "Vzz_axis": "at right angles to c (towards a neighbouring P)", "isotope": "55Mn", "quadrupole_coupling_size_MHz": 36.1, "highest_NQR_line_MHz": 10.8}, "Fe": {"Vzz_1e21_V_per_m2": 4.45, "asymmetry": 0.02}, "P1": {"Vzz_1e21_V_per_m2": -1.07, "asymmetry": 0.0}, "P2": {"Vzz_1e21_V_per_m2": -2.04, "asymmetry": 0.03}}}, "ground_state": {"method": "r²SCAN", "program": "dft", "energy_above_hull_meV_per_atom": 65, "magnetic_order": "ferromagnetic"}, "notes_on_the_results": {"notes": ["Among the atoms of Mn, Vzz lies along 3 different directions.", "By Löwdin's projections, Mn's d orbitals hold 5.83 electrons, and dxy + dx²−y² − (dxz + dyz)/2 − dz² is −0.21, with z along the axis of Vzz. These counts move charge from anions to cations, so they compare only between sites with like neighbours, and to about 0.03 electron. A positive imbalance makes Vzz more positive, but uneven p orbitals, which aren't counted, often outweigh it.", "At Mg, Fe, P1 and P2, a coarser mesh of k-points may change the gradient by up to a quarter, or by 0.04 × 10²¹ V/m² where it is small.", "At Mg the asymmetry comes out as 0.00, and 25Mg's coupling and highest NQR line as 0.042 and 0.013 MHz. Only Vzz is given as a value, and it shows only that the gradient is near zero, since in a metal so small a one may be mostly the k-mesh's noise."]}, "run_times": {"this_property": ["r²SCAN single point with electric field gradients (11 atoms, 1,900 k-points, spin-polarised): 53 s on 16 vCPUs (AMD EPYC).", "r²SCAN single point with electric field gradients (11 atoms, 735 k-points, spin-polarised): 1.7 min on 4 vCPUs (AMD EPYC).", "r²SCAN single point (11 atoms, 960 k-points, spin-polarised): 39 s on 16 vCPUs (AMD EPYC).", "Together these used 31 vCPU-minutes."]}}